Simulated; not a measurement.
{"series": "K on Sc's site in different crystals", "what_changes": "the host, in order of its band gap", "about": "These values are gathered from the members' own records, and the series may have further members that aren't given here. A pair of members is compared in the methods that have both. The methods disagree on it if two put it in opposite orders, each by more than any stated margin, and it's otherwise too close to tell if one is within that margin. Signs are counted likewise. A percentage is null where the mean size is within the margin. Agreement between methods doesn't show that they're right.", "quantities": [{"quantity": "the donor level, at which it stops being positive, in eV below the conduction-band bottom", "methods_and_checks": ["Each member is one guest atom in a supercell at one k-point, corrected for the cell's size, and usually by a larger cell in r²SCAN, which in narrow gaps has four. With VASP its structures were searched for in PBEsol and relaxed in r²SCAN, with rVV10 where that is named. The hybrids HSE06 and DD-RSH-CAM, in our DFT code, start mainly from those and from each other's, and r²SCAN's levels are set against HSE06's band edges, so the three aren't independent. Spin–orbit coupling is left out. Where an element has several sites, members may be on different ones. A value that isn't settled is left out, and the members' own records have further doubts. On 104 measured levels r²SCAN was 14% of the gap off on average, which passed our mark. It missed on 3d metals on a site and in Ge. On 105 measured levels HSE06 was 13% of the gap off on average, which passed our mark. It missed on 3d metals on a site, on interstitials and in Ge. On 98 measured levels DD-RSH-CAM was 16% of the gap off on average, which passed our mark. It missed on 3d metals on a site, on interstitials, in Ge, on single acceptors, on interstitial hydrogen and on 3d metals. The tests of the method as it's run here weren't blind: the calculation, and our rules for which values count, were refined after results on those cases had been seen, though nothing was fitted to them. In earlier blind tests against measurement, all three passed our mark on hydrogen and missed it on single donors, and r²SCAN passed it on 3d metals and missed it on single acceptors. A level in the gap is never negative, so the tally of signs says nothing here."], "members": [{"member": "Sc2O3 (Ia-3)", "note": "None is counted, though there may be one, in r²SCAN.", "HSE06": 5.07, "DD-RSH-CAM": 5.62}, {"member": "ScAl7N8 (Cm)", "note": "None is counted, though there may be one, in r²SCAN. In HSE06 a state came from a start with a further trapped hole, which r²SCAN wasn't given.", "HSE06": 3.91, "DD-RSH-CAM": 3.94}], "agreement": {"margin": 0.05, "DD-RSH-CAM against HSE06": {"on_each_member's_sign": {"agree": 2, "disagree": 0}, "on_each_pair's_order": {"agree": 1, "disagree": 0}, "mean_difference": 0.29, "mean_absolute_difference_as_percent_of_the_mean_size": 6.5, "mean_absolute_difference_in_changes_between_members_as_percent_of_their_mean_size": 44.8}}}, {"quantity": "the acceptor level, at which it turns negative, in eV above the valence-band top", "methods_and_checks": ["Each member is one guest atom in a supercell at one k-point, corrected for the cell's size, and usually by a larger cell in r²SCAN, which in narrow gaps has four. With VASP its structures were searched for in PBEsol and relaxed in r²SCAN, with rVV10 where that is named. The hybrids HSE06 and DD-RSH-CAM, in our DFT code, start mainly from those and from each other's, and r²SCAN's levels are set against HSE06's band edges, so the three aren't independent. Spin–orbit coupling is left out. Where an element has several sites, members may be on different ones. A value that isn't settled is left out, and the members' own records have further doubts. On 104 measured levels r²SCAN was 14% of the gap off on average, which passed our mark. It missed on 3d metals on a site and in Ge. On 105 measured levels HSE06 was 13% of the gap off on average, which passed our mark. It missed on 3d metals on a site, on interstitials and in Ge. On 98 measured levels DD-RSH-CAM was 16% of the gap off on average, which passed our mark. It missed on 3d metals on a site, on interstitials, in Ge, on single acceptors, on interstitial hydrogen and on 3d metals. The tests of the method as it's run here weren't blind: the calculation, and our rules for which values count, were refined after results on those cases had been seen, though nothing was fitted to them. In earlier blind tests against measurement, all three passed our mark on hydrogen and missed it on single donors, and r²SCAN passed it on 3d metals and missed it on single acceptors. A level in the gap is never negative, so the tally of signs says nothing here."], "members": [{"member": "Sc2O3 (Ia-3)", "note": "It isn't settled in r²SCAN.", "HSE06": 0.95, "DD-RSH-CAM": 2.0}, {"member": "ScAl7N8 (Cm)", "note": "It isn't settled in r²SCAN. In HSE06 a state came from a start with a further trapped hole, which r²SCAN wasn't given.", "HSE06": 1.92, "DD-RSH-CAM": 2.6}], "agreement": {"margin": 0.05, "DD-RSH-CAM against HSE06": {"on_each_member's_sign": {"agree": 2, "disagree": 0}, "on_each_pair's_order": {"agree": 1, "disagree": 0}, "mean_difference": 0.865, "mean_absolute_difference_as_percent_of_the_mean_size": 60.3, "mean_absolute_difference_in_changes_between_members_as_percent_of_their_mean_size": 38.1}}}, {"quantity": "formation energy from the elements at 0 K, with the Fermi level in mid-gap, in eV", "methods_and_checks": ["The guest comes from its element at 0 K, and any atom that it replaces returns to its own, so no compound limits their chemical potentials. The Fermi level is in the middle of HSE06's gap, and each method has its own lowest charge there. The elements have r²SCAN's structures and magnetic orders in each method, but for weak moments and moves worth under 0.05 eV, and any change that r²SCAN found in a larger supercell is added in each. Unless it's noted otherwise, the r²SCAN and rev-vdW-DF2 values are VASP's, shifted by our DFT code's difference from it on single points in r²SCAN. The HSE06 value comes from the same code and supercells as its levels, with no dispersion forces. The rev-vdW-DF2 value comes from single points in VASP on r²SCAN's structures and spins, at each charge within 0.5 eV of the lowest in r²SCAN. HSE06's and rev-vdW-DF2's formation energies haven't been checked against measurements."], "members": [{"member": "Sc2O3 (Ia-3)", "note": "HSE06's value rests on elemental Sc, and a hybrid is poorly suited to a metal with partly filled d bands.", "r²SCAN": 7.36, "HSE06": 7.75, "rev-vdW-DF2": 6.72}, {"member": "ScAl7N8 (Cm)", "note": "The charge in mid-gap is −1 in r²SCAN, −2 in HSE06. HSE06's value rests on elemental Sc, and a hybrid is poorly suited to a metal with partly filled d bands. In HSE06 a state came from a start with a further trapped hole, which r²SCAN wasn't given.", "r²SCAN": 8.71, "HSE06": 8.95}], "agreement": {"margin": 0.1, "all methods": {"on_each_member's_sign": {"agree": 2, "disagree": 0}, "on_each_pair's_order": {"agree": 1, "disagree": 0}}, "HSE06 against r²SCAN": {"on_each_member's_sign": {"agree": 2, "disagree": 0}, "on_each_pair's_order": {"agree": 1, "disagree": 0}, "mean_difference": 0.315, "mean_absolute_difference_as_percent_of_the_mean_size": 3.9, "mean_absolute_difference_in_changes_between_members_as_percent_of_their_mean_size": 11.1}}}]}